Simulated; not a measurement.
{"formula": "HfTiNb2C4", "space_group": "P2/m", "property": "optical response and colour of a metal", "method": {"name": "r²SCAN", "program": "dft", "known_error": "In our tests on 21 metals, its reflectance near 633 nm missed the measured one by 4 percentage points in the median, but by 19 to 28 in copper, TiN and AuAl₂, and in an earlier test by 38 in VN."}, "notes": ["The spectrum is that of independent particles, without local fields or spin–orbit coupling. The free electrons' damping isn't calculated, but taken as 0.1 eV. The transitions between bands are smeared by 0.1 eV, and their lifetimes, which would smooth peaks and dips, are left out.", "A reflectance is a flat surface's at normal incidence, and the colour is that of its mirror reflection in daylight. They and ε are means over polarisations. The film is free-standing and has that mean ε, and the sunlight is AM1.5G. The sphere is far smaller than the wavelength, and a value for a range is a mean over photon energy. The dip is the lowest clear local minimum from 390 to 750 nm, and its place is only rough.", "The lowest plasmon is taken as the first energy at which ε₁ rises through zero with an ε₂ under 2, or under 5 if that zero is sharp. The strongest peak of energy loss can lie far higher. Over 8 eV ε₁ often grazes zero, so the plasmon can be many eV wide, and another zero could have counted. Its energy hasn't been tested against measurement."], "values": {"unscreened_plasma_energy_of_free_electrons_eV": 5.61, "least_unscreened_plasma_energy_over_polarisations_eV": 5.5, "polarisation_of_plasmon_and_onset": "none, as they are those of the mean ε", "lowest_plasmon_eV": 22.53, "interband_onset_eV": null, "reflectance_percent": {"450 nm": 42, "550 nm": 33, "633 nm": 31, "650 nm": 31}, "permittivity_at_633_nm": {"ε1": 5.0, "ε2": 7.5}, "dip_in_reflectance": {"wavelength_nm": 640, "reflectance_percent": 31}, "interband_ε2": {"0.5 eV": 35, "0.75 eV": 13, "1 eV": 8.6, "1.25 eV": 8.0, "1.5 eV": 7.7, "2 eV": 7.2, "3 eV": 16, "5 eV": 11}, "colour_CIELAB": {"L*": 65, "a*": 1, "b*": -10, "C*": 10}, "sunlight_absorbed_by_an_opaque_piece_percent": 48, "daylight_through_a_10_nm_film_percent": 44, "width_of_hyperbolic_range_eV": 0.0, "absorption_of_a_small_sphere_in_water_um2_per_um3": {"400 to 700 nm": 11, "700 to 1350 nm": 12}, "mean_interband_ε2_from_800_to_2500_nm": 12}, "structure": {"cell": {"a": 5.485, "b": 3.173, "c": 5.499, "beta": 109.35}, "sites": [["Hf", "1a", 0, 0, 0], ["Ti", "1e", 0.5, 0.5, 0], ["Nb", "1f", 0, 0.5, 0.5], ["Nb", "1g", 0.5, 0, 0.5], ["C", "2m", 0.2554, 0, 0.7504], ["C", "2n", 0.2563, 0.5, 0.2533]], "relaxed_in": "r²SCAN", "starting_structure": "a calculated one from the Alexandria database"}, "ground_state": {"method": "r²SCAN", "program": "dft", "energy_above_hull_meV_per_atom": 20, "magnetic_order": "none"}, "notes_on_the_results": {"notes": ["The free electrons' plasma energy is 5.61 eV (5.7 at 44° from c, 5.6 at 24° from a and 5.5 along b). The mean ε₁ first rises through zero at 1.63 eV, but with an ε₂ of 8.1 that is too damped to count as a plasmon. The lowest zero that is sharp, or has little loss, is the plasmon at 22.53 eV.", "Up to 8 eV, the mean ε₂ of the transitions between bands has a local peak of 16 at 3.1 eV. It is already over 1 at 0.3 eV, the lowest energy that is looked at, so no onset is given. A clear window, in which it stays under 1 just above the plasmon, is looked for only where the plasmon lies under 5 eV.", "Between 0.5 and 5 eV, a small sphere of it in water absorbs with its most prominent peak at 1.55 eV, where its cross-section for each volume is 19 μm² per μm³ and ε is −1.5 + 8.1i for the polarisation that absorbs most. By 5 eV that cross-section has risen further, to 40. The sphere's plasmon needs ε₁ near −3.5 and a small ε₂.", "From 5.74 eV to 6.13 eV, ε₁ is negative for one polarisation and positive for another. But to count as hyperbolic it has to be larger in size than ε₂ in both, and no such range is 0.05 eV wide. Within that stretch it comes nearest at 6.04 eV, where ε is −0.18 + 10i at 44° from c and 0.21 + 11i at 24° from a."]}, "run_times": {"this_property": ["r²SCAN single point with independent-particle optics (8 atoms, 686 k-points, 93 bands, k·p interpolation between the k-points): 2.8 min on 4 vCPUs (Intel Xeon)."]}}